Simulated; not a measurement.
{"series": "Guests put into the same voids of amorphous Ta₄₀W₃₅Si₂₅, in which only the guest changes", "guest": "Zn", "host": "amorphous Ta₄₀W₃₅Si₂₅", "what": "One extra Zn atom, put in turn into each cell's roomiest void and the roomiest that lies 4.5 Å or more from that, and the lowest way that was found out of the place in which it comes to rest. That can be the site of a host atom, which it has pushed away. These are single hops, often uphill or with neighbours moving too, and not a path across the film.", "method": "Plane-wave PAW DFT in our DFT code, in neutral cells at the host's own lattice, with a Gaussian smearing of 0.1 eV and no vibrational terms. r²SCAN relaxed the atoms to about 0.025 eV/Å, and ran climbing-image elastic bands to 0.06, at the one k-point (¼, ¼, ¼) and without the program's default test that a top has only one unstable direction. Its energies are single points with a search for lower electronic states, on a shifted 2×2×2 mesh, with a smooth cutoff centred on 510 eV, and are extrapolated to no smearing. PBEsol and RPBE have the same structures, scaled to the host's volume in that functional, with no relaxation or search of their own, so a very low barrier can come out negative. They start from r²SCAN's state, or for a foreign guest from V to Ni afresh, with a moment on it.", "search": "The learned potential PET-MAD-S 1.6 let the guest fall, up to six times, to any lower state that it found within 2 Å or behind a barrier under 0.3 eV. It then pulled it in up to 16 directions until it rested in a well 2 Å or more away, and relaxed up to six of those paths. r²SCAN ran up to four of the lowest. From r²SCAN's start, another learned potential then made bands to up to 32 points around the guest, and r²SCAN ran up to three of the lowest. Where r²SCAN met a lower start, both searches proposed again from there, for up to six rounds in all. r²SCAN's lowest band from the last start that moves the guest 1.8 Å or more is given, with any that ends in a well preferred.", "definitions": "The solution energy is the cell's with the guest, less the host's and that of an atom of the guest's element. Where the host relaxed to a lower state once the guest was taken out, that state is the reference (host_settled_by_eV). The barrier is the path's top over its start, and the top over the element is the sum of those two. Any settling of the glass along the path counts in its top and end. An element's reference is its crystal, relaxed in each functional: hexagonal close-packed Zn. A rate is (kT/h) exp(−barrier/kT), with that prefactor assumed, for a guest that is already at the start. It ignores the hop back, and so is no rate of diffusion. Neighbours lie within 0.45 Å of the sum of the two covalent radii. Charges and volumes are Bader's, and are null where the program warned of unstable basins at or beside the guest, and for Be, whose charges proved erratic. Moments are Hirshfeld's, and in a host that is otherwise no magnet a small one on the cell alone may be an artefact. atoms_near lists those within 3.6 Å of the guest, by their x, y and z from it in Å. band is at the one k-point, and gives each image's distance of the guest from its start in Å, and its energy in eV. Of the other bands, an unfinished one was usually stopped as too high, so its top is no saddle, and one to no well ends under 0.05 eV below its top. band's_warnings are the program's own codes. estimated_change_at_a_relaxed_volume_eV comes from the pressures and the bulk modulus, and isn't included in any value.", "lab_check": "This missed its check. It rests on three loose measurements of Cu's activation energy, with a mark of 25% on average. The last probably includes the energy of solution, and our mean top over the element is 58% under it. We found no value that we could use for amorphous Ta–N, Ta–Si–N, Ti–Si–N, W–N or a carbide. In 32 scored cases in metallic glasses the same barrier was on average 53% off, and too low in all. So these single hops' barriers and rates shouldn't be taken for those of long-range diffusion. No solution energy was checked.", "known_errors": "Sites differ, so in nitrides and carbides a case's mean solution energy has a standard error of about 0.24 eV (34% of its typical size), and its mean barrier one of 0.23 eV (18%). In other hosts those are 0.16 eV (26%) and 0.18 eV (16%). A missed path leaves a barrier too high, and a missed site leaves a solution energy too high and usually its barrier too low. A settling of the glass that no run exposed counts as binding, and leaves a solution energy too low. The later rounds of the search lowered the first round's top by over 0.1 eV in 161 of 791 voids. In 5% of hops the motion across the top is chiefly the host's, so the barrier of the guest's own step may differ. In 15 cases, a search twice as hard from another seed moved 90 solution energies by a mean of 0.24 eV (31% of their mean size): 22 down and 14 up by over 0.1 eV, and at worst by 2.0. It moved 88 barriers by a mean of 0.29 eV (22% of their mean size): 22 down and 24 up by over 0.1 eV, and at worst by 2.5. It moved those 15 cases' mean barriers by a mean of 0.16 eV (12% of their mean size). Going from the one k-point to the mesh moved 1309 barriers of voids and vacancies by a mean of 0.05 eV (5% of their mean size), and a 3×3×3 mesh then moved 16 voids' barriers by a mean of 0.02 eV (1% of their mean size). VASP's r²SCAN, on the same structures, differed from 23 barriers by a mean of 0.005 eV (0.5% of their mean size). The test of a top's order left 13 voids' barriers unchanged, 12 of them in metallic glasses. Three more, in trial cells of nitrides, gave no comparison, as the repeat found a lower start. No larger cell was tried.", "the_host": {"cells": "3 periodic cells with no surface, chosen from four or five for a low energy and no strong Bragg peak, though so small a cell can be partly ordered or demixed. Learned potentials quenched them from the melt (NEP89, under 1 GPa, at about 4 and 60 K/ps). The learned PET-MAD-S 1.6 annealed each briefly and kept whichever of 570 or more local disturbances, swaps of unlike atoms among them, lowered it, and r²SCAN relaxed it to about zero stress. Such a glass can still settle further, and a deposited film can be more porous, less pure or crystalline.", "atoms_in_a_cell": {"Si": 25, "Ta": 40, "W": 35}, "in_r²SCAN_without_spin": {"density_g_cm3": 14.7, "one_cell's_rough_bulk_modulus_GPa": 240, "states_at_the_Fermi_level_per_eV_and_atom": 0.52, "mean_Bader_charges_e": {"Si": -0.92, "Ta": 0.78, "W": -0.23}}}, "over_the_voids": {"solution_energy_eV": {"count": 6, "mean": {"r²SCAN": 0.78, "PBEsol": 0.7, "RPBE": 0.91}, "r²SCAN's_range": [0.24, 1.36], "r²SCAN's_standard_error": 0.15, "methods'_agreement_beyond_0.05_eV": {"on_each_member's_sign": {"agree": 6, "disagree": 0}, "on_each_pair's_order": {"agree": 14, "disagree": 0, "too_close_to_tell": 1}}}, "barrier_eV": {"count": 6, "mean": {"r²SCAN": 1.24, "PBEsol": 1.23, "RPBE": 1.15}, "r²SCAN's_range": [0.38, 2.03], "r²SCAN's_standard_error": 0.26, "methods'_agreement_beyond_0.05_eV": {"on_each_member's_sign": {"agree": 6, "disagree": 0}, "on_each_pair's_order": {"agree": 13, "disagree": 0, "too_close_to_tell": 2}}}, "top_over_the_element_eV": {"count": 6, "mean": {"r²SCAN": 2.01, "PBEsol": 1.93, "RPBE": 2.06}, "r²SCAN's_range": [1.24, 2.58], "r²SCAN's_standard_error": 0.2, "methods'_agreement_beyond_0.05_eV": {"on_each_member's_sign": {"agree": 6, "disagree": 0}, "on_each_pair's_order": {"agree": 14, "disagree": 1}}}}, "voids": [{"cell": 1, "took_the_site_of_a_host_atom": "Si", "solution_energy_eV": {"r²SCAN": 0.24, "PBEsol": 0.29, "RPBE": 0.5}, "barrier_eV": {"r²SCAN": 2.03, "PBEsol": 1.88, "RPBE": 1.83}, "top_over_the_element_eV": {"r²SCAN": 2.27, "PBEsol": 2.17, "RPBE": 2.33}, "end_over_start_eV": {"r²SCAN": 0.81, "PBEsol": 0.72, "RPBE": 0.78}, "log10_of_the_hop's_rate_per_s": {"100 °C": {"r²SCAN": -14.6, "PBEsol": -12.5, "RPBE": -11.9, "spread": 2.7}, "400 °C": {"r²SCAN": -2.1, "PBEsol": -0.9, "RPBE": -0.6, "spread": 1.5}}, "in_r²SCAN": {"start's_distance_from_the_void_Å": 1.7, "at_the_start": {"neighbours": {"Si": {"count": 1, "shortest_Å": 2.34, "mean_Å": 2.34}, "Ta": {"count": 5, "shortest_Å": 2.56, "mean_Å": 2.81}, "W": {"count": 2, "shortest_Å": 2.63, "mean_Å": 2.78}}, "charge_e": -0.29, "volume_Å³": 14.5, "moment_μB": 0.0, "atoms_near": "Si -2.12 -0.94 0.32; Ta 1.47 0.07 -2.09; W -2.18 1.47 0.13; Ta 2.37 0.80 0.91; Ta -0.70 -0.14 2.72; Si 1.76 -2.19 -0.81; W -0.70 1.98 -2.05; Si 0.96 2.77 -0.09; Ta -1.95 -0.49 -2.19; Ta -0.74 -2.91 -0.56; W 0.69 2.31 2.39"}, "host_atoms_displaced_over_1_Å_at_the_start": {"Si": 1}, "rise_in_the_cell's_pressure_on_insertion_GPa": 1.6, "estimated_change_at_a_relaxed_volume_eV": {"solution_energy": -0.05, "barrier": 0.0}, "at_the_top": {"neighbours": {"Si": {"count": 1, "shortest_Å": 2.22, "mean_Å": 2.22}, "Ta": {"count": 4, "shortest_Å": 2.57, "mean_Å": 2.7}, "W": {"count": 3, "shortest_Å": 2.4, "mean_Å": 2.86}}, "charge_e": -0.47, "volume_Å³": 14.3, "moment_μB": 0.0, "atoms_near": "Si 1.70 -1.04 0.99; W -1.51 1.86 0.10; Ta -1.16 -0.10 -2.29; Ta 0.24 -2.50 -0.76; Ta 0.24 0.38 2.73; Ta 2.06 0.40 -1.90; W -2.00 -1.80 1.45; W 0.06 2.37 -2.05; Si 1.69 3.02 -0.07; Si 2.78 -1.91 -1.00; Ta 3.17 1.16 0.98; W -2.76 0.63 2.13"}, "moving_most_across_the_top": "the guest", "at_the_end": {"neighbours": {"Si": {"count": 1, "shortest_Å": 2.44, "mean_Å": 2.44}, "Ta": {"count": 5, "shortest_Å": 2.56, "mean_Å": 2.86}, "W": {"count": 4, "shortest_Å": 2.45, "mean_Å": 2.63}}, "charge_e": -0.55, "volume_Å³": 13.4, "moment_μB": 0.0}, "jump_Å": 2.04, "neighbours_left_behind": 2, "other_atoms_that_moved_over_1_Å": ["Si 2.8"], "band": [[0.0, 0.0], [0.8, 0.55], [1.6, 0.88], [1.4, 1.92], [0.5, 1.88], [1.0, 2.03], [2.0, 0.81]], "other_bands'_tops_eV": ["2.53", "2.53", "2.82", "1.87 (to no well)", "3.14 (unfinished)"], "moved_with_spin": false, "rise_in_the_cell's_pressure_from_start_to_top_GPa": 0.04}}, {"cell": 1, "doubts": ["Some of these results are doubtful; see the notes after them."], "solution_energy_eV": {"r²SCAN": 0.93, "PBEsol": 0.9, "RPBE": 1.07}, "barrier_eV": {"r²SCAN": 1.12, "PBEsol": 1.08, "RPBE": 1.1}, "top_over_the_element_eV": {"r²SCAN": 2.05, "PBEsol": 1.98, "RPBE": 2.18}, "end_over_start_eV": {"r²SCAN": 0.57, "PBEsol": 0.59, "RPBE": 0.5}, "log10_of_the_hop's_rate_per_s": {"100 °C": {"r²SCAN": -2.2, "PBEsol": -1.6, "RPBE": -2.0, "spread": 0.6}, "400 °C": {"r²SCAN": 4.8, "PBEsol": 5.1, "RPBE": 4.9, "spread": 0.3}}, "in_r²SCAN": {"start's_distance_from_the_void_Å": 0.6, "at_the_start": {"neighbours": {"Si": {"count": 3, "shortest_Å": 2.22, "mean_Å": 2.36}, "Ta": {"count": 4, "shortest_Å": 2.51, "mean_Å": 2.8}, "W": {"count": 4, "shortest_Å": 2.73, "mean_Å": 2.84}}, "charge_e": -0.35, "volume_Å³": 12.3, "moment_μB": 0.0, "atoms_near": "Si 0.10 -1.37 1.74; Si -0.91 -1.37 -1.63; Ta 1.49 1.59 -1.24; Si -0.43 2.48 0.41; W -2.06 0.91 1.53; Ta -1.73 1.29 -1.74; W 0.46 1.17 2.58; W 1.97 -1.11 -1.77; W -2.39 -1.52 0.57; Ta 2.63 -0.69 1.14; Ta 0.63 -2.91 -0.28; Si 2.49 1.93 1.17; W 0.06 0.02 -3.45"}, "host_atoms_displaced_over_1_Å_at_the_start": {}, "rise_in_the_cell's_pressure_on_insertion_GPa": 1.48, "estimated_change_at_a_relaxed_volume_eV": {"solution_energy": -0.05, "barrier": -0.01}, "at_the_top": {"neighbours": {"Si": {"count": 3, "shortest_Å": 2.23, "mean_Å": 2.43}, "Ta": {"count": 4, "shortest_Å": 2.51, "mean_Å": 2.78}, "W": {"count": 4, "shortest_Å": 2.72, "mean_Å": 2.8}}, "charge_e": -0.39, "volume_Å³": 12.5, "moment_μB": 0.0, "atoms_near": "Si 0.07 -1.41 1.72; Si -0.87 -1.37 -1.68; Ta 1.49 1.63 -1.18; W -2.07 0.88 1.54; Ta -1.61 1.29 -1.78; Si -0.60 2.64 0.43; W 0.44 1.16 2.52; W -2.31 -1.53 0.52; Ta 2.53 -0.70 1.09; W 1.94 -1.13 -1.77; Ta 0.58 -2.99 -0.33; Si 2.58 1.92 1.15; W 0.03 0.08 -3.55"}, "moving_most_across_the_top": "Si, 5.4 Å from the guest", "at_the_end": {"neighbours": {"Si": {"count": 2, "shortest_Å": 2.35, "mean_Å": 2.55}, "Ta": {"count": 5, "shortest_Å": 2.56, "mean_Å": 2.74}, "W": {"count": 2, "shortest_Å": 2.58, "mean_Å": 2.71}}, "charge_e": -0.42, "volume_Å³": 13.7, "moment_μB": 0.0}, "jump_Å": 3.16, "neighbours_left_behind": 9, "other_atoms_that_moved_over_1_Å": ["Ta 1.7"], "band": [[0.0, 0.0], [0.0, 0.15], [0.0, 0.26], [0.0], [0.0, 0.5], [0.2, 0.68], [1.1, 0.45], [2.4, -0.59], [3.0, -0.62], [3.1, 0.43], [3.2, 0.51]], "band's_warnings": ["neb_end_point"], "other_bands'_tops_eV": ["1.54", "1.66", "1.67 (unfinished)", "1.71 (unfinished)"], "moved_with_spin": false, "rise_in_the_cell's_pressure_from_start_to_top_GPa": 0.11}, "notes_on_the_results": {"doubts": ["The motion across the top is chiefly that of other atoms, so the barrier of the hopping atom's own step may differ.", "Between its ends the band dips 0.6 eV below both, so the barrier isn't that of leaving the lowest state on the way."]}}, {"cell": 2, "solution_energy_eV": {"r²SCAN": 0.65, "PBEsol": 0.63, "RPBE": 0.79}, "barrier_eV": {"r²SCAN": 1.93, "PBEsol": 1.82, "RPBE": 1.62}, "top_over_the_element_eV": {"r²SCAN": 2.58, "PBEsol": 2.44, "RPBE": 2.42}, "end_over_start_eV": {"r²SCAN": 1.24, "PBEsol": 1.22, "RPBE": 1.06}, "log10_of_the_hop's_rate_per_s": {"100 °C": {"r²SCAN": -13.1, "PBEsol": -11.7, "RPBE": -9.0, "spread": 4.1}, "400 °C": {"r²SCAN": -1.3, "PBEsol": -0.5, "RPBE": 1.0, "spread": 2.3}}, "in_r²SCAN": {"start's_distance_from_the_void_Å": 0.4, "at_the_start": {"neighbours": {"Si": {"count": 2, "shortest_Å": 2.3, "mean_Å": 2.33}, "Ta": {"count": 5, "shortest_Å": 2.53, "mean_Å": 2.74}, "W": {"count": 2, "shortest_Å": 2.49, "mean_Å": 2.6}}, "charge_e": -0.64, "volume_Å³": 13.2, "moment_μB": 0.0, "atoms_near": "Si -0.53 1.43 -1.72; Si -1.67 -1.28 1.06; W -1.12 1.25 1.84; Ta 2.05 0.39 -1.42; Ta 0.93 -0.86 2.24; Ta -1.49 -1.06 -1.93; W 1.56 1.88 1.18; Ta 0.52 -2.65 -0.42; Ta -2.81 1.45 -0.45; Si 0.86 -1.63 -2.85; W -0.60 3.38 0.22; W 3.45 -0.08 0.86"}, "host_atoms_displaced_over_1_Å_at_the_start": {}, "rise_in_the_cell's_pressure_on_insertion_GPa": 1.65, "estimated_change_at_a_relaxed_volume_eV": {"solution_energy": -0.06, "barrier": -0.07}, "at_the_top": {"neighbours": {"Si": {"count": 2, "shortest_Å": 2.43, "mean_Å": 2.46}, "Ta": {"count": 6, "shortest_Å": 2.49, "mean_Å": 2.87}, "W": {"count": 1, "shortest_Å": 2.57, "mean_Å": 2.57}}, "charge_e": -0.4, "volume_Å³": 14.1, "moment_μB": 0.0, "atoms_near": "Si -1.13 -0.60 2.07; Ta -0.80 -0.56 -2.29; Si 0.15 1.87 -1.64; W -0.15 1.74 1.89; Ta 1.25 -2.24 -0.68; Ta 1.65 -0.37 2.07; Ta -2.15 2.00 -0.55; Ta 2.59 0.80 -1.52; Ta -3.12 -0.84 -0.64; W -1.35 -3.04 -0.45; W 2.25 2.39 0.82; W -3.04 0.96 1.65"}, "moving_most_across_the_top": "the guest", "at_the_end": {"neighbours": {"Si": {"count": 1, "shortest_Å": 2.3, "mean_Å": 2.3}, "Ta": {"count": 6, "shortest_Å": 2.6, "mean_Å": 2.78}, "W": {"count": 3, "shortest_Å": 2.59, "mean_Å": 2.78}}, "charge_e": -0.56, "volume_Å³": 14.0, "moment_μB": 0.0}, "jump_Å": 2.1, "neighbours_left_behind": 4, "other_atoms_that_moved_over_1_Å": ["Si 1.9", "Ta 1.5"], "band": [[0.0, 0.0], [0.1, 0.1], [0.1, 0.45], [0.1, 0.79], [0.2, 1.32], [0.5, 1.69], [0.8, 1.89], [1.4, 1.7], [1.9, 1.34], [2.0, 1.26], [2.1, 1.24]], "other_bands'_tops_eV": ["3.05 (unfinished)", "3.10 (unfinished)", "3.13 (unfinished)"], "moved_with_spin": false, "rise_in_the_cell's_pressure_from_start_to_top_GPa": 0.82}}, {"cell": 2, "solution_energy_eV": {"r²SCAN": 1.36, "PBEsol": 1.25, "RPBE": 1.43}, "barrier_eV": {"r²SCAN": 0.97, "PBEsol": 1.01, "RPBE": 0.85}, "top_over_the_element_eV": {"r²SCAN": 2.33, "PBEsol": 2.26, "RPBE": 2.28}, "end_over_start_eV": {"r²SCAN": 0.6, "PBEsol": 0.7, "RPBE": 0.57}, "log10_of_the_hop's_rate_per_s": {"100 °C": {"r²SCAN": -0.2, "PBEsol": -0.8, "RPBE": 1.4, "spread": 2.2}, "400 °C": {"r²SCAN": 5.9, "PBEsol": 5.6, "RPBE": 6.8, "spread": 1.2}}, "in_r²SCAN": {"start's_distance_from_the_void_Å": 0.5, "at_the_start": {"neighbours": {"Si": {"count": 2, "shortest_Å": 2.34, "mean_Å": 2.44}, "Ta": {"count": 6, "shortest_Å": 2.47, "mean_Å": 2.74}, "W": {"count": 1, "shortest_Å": 2.55, "mean_Å": 2.55}}, "charge_e": -0.7, "volume_Å³": 13.7, "moment_μB": 0.0, "atoms_near": "Si 1.76 -0.97 -1.20; Ta -1.43 1.47 -1.38; Si -2.47 -0.58 -0.14; W 1.93 1.62 0.37; Ta -0.18 -2.52 0.47; Ta -1.38 0.34 2.22; Ta 1.85 -0.73 1.77; Ta -0.65 -1.39 -2.37; Si -0.49 2.62 1.02; Ta 1.24 1.19 -2.80; Si 0.67 3.24 -1.25"}, "host_atoms_displaced_over_1_Å_at_the_start": {}, "rise_in_the_cell's_pressure_on_insertion_GPa": 1.73, "estimated_change_at_a_relaxed_volume_eV": {"solution_energy": -0.06, "barrier": -0.07}, "at_the_top": {"neighbours": {"Si": {"count": 1, "shortest_Å": 2.33, "mean_Å": 2.33}, "Ta": {"count": 6, "shortest_Å": 2.46, "mean_Å": 2.94}, "W": {"count": 1, "shortest_Å": 2.42, "mean_Å": 2.42}}, "charge_e": -0.45, "volume_Å³": 14.4, "moment_μB": 0.0, "atoms_near": "Si -1.44 1.83 0.15; W 2.06 0.61 -1.12; Ta -2.11 -0.57 1.13; Ta 1.67 -1.71 0.83; Ta -1.44 0.23 -2.33; Si 0.81 -0.27 2.73; Si 1.15 -1.65 -2.18; Ta 0.38 2.47 1.99; Ta -0.70 -3.17 -0.73; Ta 2.91 0.83 1.48; Si 0.33 2.27 -2.48; Si -2.92 -1.57 -1.24; W -0.70 -2.48 2.52"}, "moving_most_across_the_top": "the guest", "at_the_end": {"neighbours": {"Si": {"count": 2, "shortest_Å": 2.24, "mean_Å": 2.39}, "Ta": {"count": 5, "shortest_Å": 2.61, "mean_Å": 2.72}, "W": {"count": 1, "shortest_Å": 2.41, "mean_Å": 2.41}}, "charge_e": -0.61, "volume_Å³": 14.2, "moment_μB": 0.0}, "jump_Å": 2.33, "neighbours_left_behind": 5, "other_atoms_that_moved_over_1_Å": [], "band": [[0.0, 0.0], [0.1, 0.08], [0.4, 0.26], [0.8, 0.58], [1.6, 0.92], [2.0, 0.73], [2.3, 0.58]], "other_bands'_tops_eV": ["0.92", "1.62", "1.14 (unfinished)"], "moved_with_spin": false, "rise_in_the_cell's_pressure_from_start_to_top_GPa": 0.81}}, {"cell": 3, "doubts": ["Some of these results are doubtful; see the notes after them."], "solution_energy_eV": {"r²SCAN": 0.63, "PBEsol": 0.44, "RPBE": 0.69}, "barrier_eV": {"r²SCAN": 0.98, "PBEsol": 1.05, "RPBE": 1.07}, "top_over_the_element_eV": {"r²SCAN": 1.61, "PBEsol": 1.49, "RPBE": 1.76}, "end_over_start_eV": {"r²SCAN": 0.36, "PBEsol": 0.52, "RPBE": 0.43}, "log10_of_the_hop's_rate_per_s": {"100 °C": {"r²SCAN": -0.3, "PBEsol": -1.3, "RPBE": -1.6, "spread": 1.3}, "400 °C": {"r²SCAN": 5.8, "PBEsol": 5.3, "RPBE": 5.1, "spread": 0.7}}, "host_settled_by_eV": {"r²SCAN": 0.33}, "in_r²SCAN": {"start's_distance_from_the_void_Å": 0.9, "at_the_start": {"neighbours": {"Si": {"count": 2, "shortest_Å": 2.45, "mean_Å": 2.55}, "Ta": {"count": 5, "shortest_Å": 2.58, "mean_Å": 2.68}, "W": {"count": 2, "shortest_Å": 2.8, "mean_Å": 2.99}}, "charge_e": -0.55, "volume_Å³": 14.5, "moment_μB": 0.0, "atoms_near": "Si 1.12 2.13 0.45; Ta 1.20 1.00 -2.05; Ta 0.20 -1.78 1.86; Ta -2.55 0.21 0.40; Si -1.09 2.25 -0.86; Ta 0.18 -2.53 -0.92; W 2.59 -1.06 0.13; Ta -0.55 1.45 2.50; Si 1.77 0.26 2.52; W -1.65 0.57 -2.65; Si -2.36 -1.77 -1.52"}, "host_atoms_displaced_over_1_Å_at_the_start": {"Ta": 1}, "rise_in_the_cell's_pressure_on_insertion_GPa": 1.34, "estimated_change_at_a_relaxed_volume_eV": {"solution_energy": -0.06, "barrier": 0.01}, "at_the_top": {"neighbours": {"Si": {"count": 2, "shortest_Å": 2.21, "mean_Å": 2.28}, "Ta": {"count": 5, "shortest_Å": 2.52, "mean_Å": 2.83}, "W": {"count": 2, "shortest_Å": 2.69, "mean_Å": 2.73}}, "charge_e": -0.5, "volume_Å³": 14.4, "moment_μB": 0.0, "atoms_near": "Si 1.96 0.48 0.91; Si -1.98 0.48 -1.17; Ta -1.86 -1.47 0.84; Ta 2.00 -0.72 -1.56; W -1.89 1.54 1.15; W -0.70 -1.22 -2.39; Ta 1.25 2.18 -1.38; Ta 0.18 0.01 2.92; Ta 0.56 2.68 1.66"}, "moving_most_across_the_top": "the guest", "at_the_end": {"neighbours": {"Si": {"count": 2, "shortest_Å": 2.34, "mean_Å": 2.39}, "Ta": {"count": 5, "shortest_Å": 2.57, "mean_Å": 2.78}, "W": {"count": 3, "shortest_Å": 2.45, "mean_Å": 2.69}}, "volume_Å³": 13.4, "moment_μB": 0.0}, "jump_Å": 2.41, "neighbours_left_behind": 3, "other_atoms_that_moved_over_1_Å": ["Si 2.3", "Ta 1.5", "Ta 1.4"], "band": [[0.0, 0.0], [0.1, 0.15], [0.1, 0.11], [0.1, 0.09], [0.1, -0.02], [0.5, 0.29], [1.1, 0.7], [1.7], [2.1, 0.67], [2.3, 0.36], [2.4, 0.32]], "band's_warnings": ["neb_end_point"], "other_bands'_tops_eV": ["1.15", "1.15 (unfinished)", "1.17 (unfinished)", "2.23 (unfinished)"], "proposed_paths_that_gave_no_band": 1, "moved_with_spin": false, "rise_in_the_cell's_pressure_from_start_to_top_GPa": -0.13}, "notes_on_the_results": {"doubts": ["The host settled by 0.3 eV around this guest, so its cell is no longer quite the one that other guests met."]}}, {"cell": 3, "solution_energy_eV": {"r²SCAN": 0.86, "PBEsol": 0.71}, "barrier_eV": {"r²SCAN": 0.38, "PBEsol": 0.52, "RPBE": 0.44}, "top_over_the_element_eV": {"r²SCAN": 1.24, "PBEsol": 1.24, "RPBE": 1.4}, "end_over_start_eV": {"r²SCAN": 0.25, "PBEsol": 0.4, "RPBE": 0.34}, "log10_of_the_hop's_rate_per_s": {"100 °C": {"r²SCAN": 7.7, "PBEsol": 5.8, "RPBE": 7.0, "spread": 1.9}, "400 °C": {"r²SCAN": 10.3, "PBEsol": 9.2, "RPBE": 9.9, "spread": 1.1}}, "in_r²SCAN": {"start's_distance_from_the_void_Å": 0.7, "at_the_start": {"neighbours": {"Si": {"count": 3, "shortest_Å": 2.39, "mean_Å": 2.48}, "Ta": {"count": 3, "shortest_Å": 2.56, "mean_Å": 2.64}, "W": {"count": 3, "shortest_Å": 2.71, "mean_Å": 2.8}}, "charge_e": -0.3, "volume_Å³": 13.2, "moment_μB": 0.0, "atoms_near": "Si 0.93 -0.89 -2.01; Si 0.80 -0.51 2.30; Ta -0.40 1.41 -2.10; Ta -1.65 -0.76 1.80; Si 1.11 1.80 1.47; W -1.34 2.22 0.79; Ta 1.45 -2.33 0.50; W 2.33 1.18 -1.08; W -1.80 -1.19 -1.88; Ta -3.36 0.84 -0.39; W 3.35 0.02 1.22; Ta -1.36 -3.30 -0.15"}, "host_atoms_displaced_over_1_Å_at_the_start": {"Si": 1}, "rise_in_the_cell's_pressure_on_insertion_GPa": 1.58, "estimated_change_at_a_relaxed_volume_eV": {"solution_energy": -0.06, "barrier": -0.04}, "at_the_top": {"neighbours": {"Si": {"count": 1, "shortest_Å": 2.31, "mean_Å": 2.31}, "Ta": {"count": 5, "shortest_Å": 2.49, "mean_Å": 2.83}, "W": {"count": 3, "shortest_Å": 2.53, "mean_Å": 2.87}}, "charge_e": -0.54, "volume_Å³": 14.2, "moment_μB": 0.0, "atoms_near": "Si 1.12 0.68 -1.90; Ta 2.21 -0.80 0.82; Ta -1.30 1.23 1.79; W -1.86 0.70 -1.58; Ta -1.42 -2.11 0.03; W 1.42 -1.99 -1.55; Si 1.27 1.23 2.40; Si 0.73 2.96 0.82; W -0.84 -1.37 -2.76; Ta 0.28 -1.48 2.86; Si -3.29 -0.06 0.23; Ta -0.25 2.90 -1.65"}, "moving_most_across_the_top": "the guest", "at_the_end": {"neighbours": {"Si": {"count": 1, "shortest_Å": 2.46, "mean_Å": 2.46}, "Ta": {"count": 5, "shortest_Å": 2.47, "mean_Å": 2.73}, "W": {"count": 3, "shortest_Å": 2.64, "mean_Å": 2.8}}, "charge_e": -0.6, "volume_Å³": 14.5, "moment_μB": 0.0}, "jump_Å": 2.24, "neighbours_left_behind": 5, "other_atoms_that_moved_over_1_Å": ["Si 1.2", "Ta 1.0"], "band": [[0.0, 0.0], [0.0, 0.02], [0.1, -0.02], [0.4, 0.07], [1.0, 0.15], [1.6], [2.2, 0.35]], "band's_warnings": ["neb_end_point"], "other_bands'_tops_eV": ["0.99", "1.20", "1.20", "1.20 (unfinished)", "1.88 (unfinished)"], "moved_with_spin": false, "rise_in_the_cell's_pressure_from_start_to_top_GPa": 0.46}}], "run_times": ["a search for paths on the learned potential PET-MAD-S 1.6 (101 atoms): 2,160 s on 16 vCPUs (Intel Xeon).", "r²SCAN relaxations and elastic bands in our DFT code, for a guest in a void, 15 runs (101 atoms): 34 to 118 s each on one H100.", "searches for saddles and their ends with a learned potential, and not DFT, 8 runs (101 atoms): 19 to 74 s each on one shared H100.", "a search for paths on the learned potential PET-MAD-S 1.6 (101 atoms): 2,367 s on 4 vCPUs (AMD EPYC).", "searches for lower electronic states, and single points in r²SCAN, PBEsol and RPBE, in our DFT code, 8 runs (100 to 101 atoms): 42 to 139 s each on one H100.", "r²SCAN relaxation of an element's crystal in our DFT code (2 atoms): 9 s on 8 vCPUs (AMD EPYC).", "PBEsol relaxation of an element's crystal in our DFT code (2 atoms): 6 s on 8 vCPUs (AMD EPYC).", "RPBE relaxation of an element's crystal in our DFT code (2 atoms): 7 s on 8 vCPUs (AMD EPYC).", "searches for lower electronic states, and single points in r²SCAN, PBEsol and RPBE, in our DFT code, 2 runs (100 atoms): 38 to 43 s each on one H200."]}